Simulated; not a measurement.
{"formula": "BaPbSn2Cl8", "space_group": "P-1", "property": "Bader charges", "method": {"name": "r²SCAN+rVV10, with Bader's analysis of the density", "program": "our DFT code", "known_error": "In our tests on over 100 crystals, our DFT code's and VASP's mean charges of an element differed by 0.01 e in the median, and by about 0.3 e at most, in perchlorates, where our DFT code's match a calculation with all the electrons."}, "notes": ["A Bader charge is not an oxidation state: in a salt it's usually smaller, and in an alloy it also counts how the atoms share the space.", "Our own script averages the atoms' charges, and gives any maximum of the density on a bond between two like atoms of a non-metal or metalloid to those atoms.", "The values leave out spin–orbit coupling.", "The remaining notes are on the crystal's structure and ground state.", "Without spin–orbit coupling, the gap in r²SCAN+rVV10 of a halide of Tl or Pb is typically about 10% too narrow.", "With spin–orbit coupling a gap in r²SCAN+rVV10 is usually too narrow, so it needn't be nearer the real one than the gap without."], "values": {"mean_charges_e": {"Ba": 1.63, "Pb": 1.36, "Sn": 1.34, "Cl": -0.71}, "mean_basin_volumes_Å3": {"Ba": 28.2, "Pb": 24.8, "Sn": 25.6, "Cl": 34.0}}, "structure": {"cell": {"a": 6.007, "b": 6.846, "c": 9.255, "alpha": 90.81, "beta": 91.27, "gamma": 90.68}, "sites": [["Ba", "1a", 0, 0, 0], ["Pb", "1b", 0, 0, 0.5], ["Sn", "2i", 0.5261, 0.5069, 0.2568], ["Cl", "2i", 0.2132, 0.2, 0.2674], ["Cl", "2i", 0.2876, 0.1133, 0.7437], ["Cl", "2i", 0.2658, 0.6573, 0.4473], ["Cl", "2i", 0.265, 0.6306, 0.0517]], "relaxed_in": "r²SCAN+rVV10", "starting_structure": "a calculated one from the Alexandria database"}, "ground_state": {"method": "r²SCAN+rVV10", "program": "our DFT code", "energy_above_hull_meV_per_atom": 77, "magnetic_order": "none"}, "run_times": {"this_property": ["Our DFT code, r²SCAN+rVV10 single point with Bader charges (12 atoms, 96 k-points): 15 s on 16 vCPUs (Intel Xeon)."]}}